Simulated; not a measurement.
{"formula": "YPt7Sb2P2", "space_group": "I4/mmm", "property": "plasma frequency and Fermi velocity", "method": {"name": "r²SCAN", "program": "The DFT code and BoltzTraP2 26.3.1", "known_error": "In our tests on 28 metals, its plasma frequencies missed the measured ones by 13% in the median and were mostly too high, most of all in the magnets Fe and FeSn, at 1.7 and 2.6 times the measured."}, "notes": ["BoltzTraP2 interpolated the bands from 572 irreducible k-points. The sums over the Fermi surface are at 300 K, without spin–orbit coupling. The plasma frequency is Drude's, unscreened. All electrons are taken to have one mean free path λ, which isn't calculated. Correlations that make electrons heavier are left out."], "structure": {"cell": {"a": 3.94, "c": 29.411}, "sites": [["Y", "2a", 0, 0, 0], ["Pt", "2b", 0, 0, 0.5], ["Pt", "4e", 0, 0, 0.3028], ["Pt", "8g", 0, 0.5, 0.0748], ["Sb", "4e", 0, 0, 0.2113], ["P", "4e", 0, 0, 0.381]], "relaxed_in": "r²SCAN", "starting_structure": "a calculated one from the Alexandria database"}, "values": {"plasma_frequency_eV": 3.83, "rms_fermi_velocity_1e5_m_per_s": 6.16, "resistivity_times_mean_free_path_1e-16_ohm_m2": 22.8, "lowest_plasma_frequency_eV": 3.33, "highest_plasma_frequency_eV": 4.06, "resistivity_times_mean_free_path_along_best_axis_1e-16_ohm_m2": 20.4, "resistivity_times_mean_free_path_along_worst_axis_1e-16_ohm_m2": 29.7}, "ground_state": {"method": "r²SCAN", "program": "dft", "energy_above_hull_meV_per_atom": 8, "magnetic_order": "none"}, "notes_on_the_results": {"notes": ["The plasma frequency is 4.06 eV in the ab plane and 3.33 along c, with a root mean square of 3.83. On their own k-mesh, these sums have 0.28 states per eV and atom at the Fermi level.", "The resistivity times λ is 20.4 × 10⁻¹⁶ Ω m² in the ab plane and 29.7 along c, with a harmonic mean of 22.8."]}, "run_times": {"this_property": ["r²SCAN single point with band energies (12 atoms, 200 k-points, bands at 45 k-points): 25 s on 4 vCPUs (AMD EPYC).", "r²SCAN single point with band energies, 6 runs (12 atoms, 200 k-points): from 13 s (bands at 119 k-points) to 31 s (bands at 320 k-points) on 16 vCPUs (AMD EPYC), summing to 2.5 min.", "BoltzTraP2, band interpolation and Boltzmann transport, 4 runs (12 atoms, 9 bands): from 4 s (45 irreducible k-points) to 7 s (572 irreducible k-points) on 4 vCPUs (AMD EPYC), summing to 23 s.", "Together these used 43 vCPU-minutes."]}}